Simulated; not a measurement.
{"formula": "KTlNiCl6", "space_group": "P-31c", "property": "effective masses", "method": {"name": "r²SCAN+U+rVV10 without spin–orbit coupling or phonons, as the bare bands' conductivity masses, averaged over each edge's carriers at 300 K", "program": "The DFT code and BoltzTraP2 26.3.1"}, "notes": ["A carrier's mass is the harmonic mean over directions.", "The distance to the next band is the least at one k-point, among the states within 0.1 eV of the edge.", "A density-of-states mass is that of one band with both spins which would hold as many carriers.", "Spin–orbit coupling splits a degenerate valence top, and can make the holes' density-of-states mass lighter.", "The moments are held in their order, which a real crystal may have lost at 300 K. Another order, even of nearly the same energy, can halve or double a heavy mass.", "Values are capped at 50 mₑ. A heavier mass is only rough, and the interpolation's noise can make it far too light.", "These masses can depend strongly on the U, and with the same U two codes differed by a quarter in one of our tests. Real carriers in such a crystal may hop as small polarons, which are left out.", "The remaining notes are on the crystal's structure and ground state.", "In our tests on five chlorides and bromides, the gap in r²SCAN with a U was up to 1.5 eV too narrow.", "r²SCAN+U+rVV10 can choose the wrong magnetic order, or give one to a crystal that really has none."], "caution": "Some of these results are doubtful; see the notes after them.", "structure": {"cell": {"a": 6.488, "c": 13.462}, "sites": [["K", "2b", 0, 0, 0], ["Tl", "2c", "1/3", "2/3", 0.25], ["Ni", "2d", "2/3", "1/3", 0.25], ["Cl", "12i", 0.0219, 0.3779, 0.6441]], "relaxed_in": "r²SCAN+U+rVV10 (U = 2.4 eV on Ni)", "starting_structure": "a calculated one from the Alexandria database"}, "values": {"electron_mass_mₑ": 1.9, "electron_masses_by_direction_mₑ": {"in the ab plane": 1.5, "along c": 3.8}, "electron_density_of_states_mass_mₑ": 1.1, "effective_density_of_conduction_states_at_300_K_per_cm3": 3.1e+19, "conduction_bottom_at": "Γ", "distance_to_the_next_conduction_band_of_its_spin_eV": 0.0, "distance_to_the_conduction_bottom_of_the_other_spin_eV": 0.04, "hole_mass_mₑ": 7.9, "hole_masses_by_direction_mₑ": {"in the ab plane": 5.5, "along c": "over 50"}, "hole_density_of_states_mass_mₑ": 8.8, "effective_density_of_valence_states_at_300_K_per_cm3": 6.5e+20, "valence_top_at": "Γ", "distance_to_the_next_valence_band_of_its_spin_eV": 0.0, "distance_to_the_valence_top_of_the_other_spin_eV": 0.22}, "ground_state": {"method": "r²SCAN+U+rVV10", "program": "dft", "energy_above_hull_meV_per_atom": 15, "magnetic_order": "ferromagnetic", "kind_of_order_is_decided_in_this_method": false}, "notes_on_the_results": {"notes": ["Holes, whose edge lies at Γ: 5.55 mₑ in the ab plane and 56 along c, with a harmonic mean of 7.93. Their density-of-states mass, that of one band with both spins which would hold as many carriers as all their valleys do, is 8.75 mₑ. Two bands of one spin meet at the edge, to within 5 meV. The other spin's edge lies about 0.22 eV lower.", "The remaining notes are on the crystal's structure and ground state.", "The magnetic order is undecided, since the lowest states are too close to rank with confidence."], "on_the_method": {"known_error": "We have no test on magnets or on bands as narrow as its holes', whose masses depend strongly on the functional and the U, and whose real carriers often hop as small polarons."}}, "run_times": {"this_property": ["r²SCAN+U+rVV10 single point with band energies, 5 runs (18 atoms, 108 k-points, spin-polarised): from 29 s (bands at 20 k-points) to 1.9 min (bands at 320 k-points) on 16 vCPUs (Intel Xeon), summing to 5.7 min.", "BoltzTraP2, band interpolation and Boltzmann transport (18 atoms, 21 bands, 213 irreducible k-points): 7 s on 4 vCPUs (AMD EPYC).", "Together these used 91 vCPU-minutes."]}}